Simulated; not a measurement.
{"formula": "Fr2GeCl4", "space_group": "I4/mmm", "property": "band gap", "method": {"name": "HSE06, without phonons or spin–orbit coupling, but for the values that name the coupling", "program": "dft", "known_error": "In our tests on 31 oxides and halides of Zn, Cd, Ga, In, Ge, Sn or Sb, HSE06's gap was nearly always narrower than the measured one, by 0.55 eV on average."}, "notes": ["The change that spin–orbit coupling makes to the gap is from HSE06 made self-consistent with it.", "If this is a halide perovskite, its gap with the coupling is far too narrow: in our tests by 0.5 eV with germanium, and in static cubic cells by 1.1 to 2.1 with tin and 1.5 with lead.", "Coordinates of k are in the reciprocal axes of the conventional cell.", "The remaining notes are on the crystal's structure and ground state.", "Nearly all the compounds of Fr from which the hull is built are copies of like elements' compounds, so a missing competing phase is likelier than usual."], "values": {"band_gap_eV": 2.2, "gap_type": "direct", "valence_top_at": "zone-boundary point k = (0.5, 0.5, 0)", "conduction_bottom_at": "zone-boundary point k = (0.5, 0.5, 0)", "least_direct_gap_eV": 2.2, "band_gap_with_spin_orbit_eV": 2.14, "least_direct_gap_with_spin_orbit_eV": 2.14}, "structure": {"cell": {"a": 5.253, "c": 17.363}, "sites": [["Fr", "4e", 0, 0, 0.3563], ["Ge", "2a", 0, 0, 0], ["Cl", "4c", 0, 0.5, 0], ["Cl", "4e", 0, 0, 0.1536]], "relaxed_in": "r²SCAN+rVV10", "starting_structure": "a guess, made by putting other elements into a structure that a learned potential had relaxed, and scaling its cell"}, "ground_state": {"method": "r²SCAN+rVV10", "program": "dft", "energy_above_hull_meV_per_atom": 25, "band_gap_eV": 1.71, "band_gap_with_spin_orbit_eV": 1.65, "magnetic_order": "none"}, "run_times": {"this_property": ["HSE06 single point with band energies, 2 runs (7 atoms): 9 s (25 k-points, bands at 1 k-point) and 26 s (75 k-points, bands at 2 k-points) on 16 vCPUs (Intel Xeon).", "HSE06+SOC single point with band energies (7 atoms, 25 k-points, bands at 1 k-point): 4.7 min on 32 vCPUs (Intel Xeon).", "Together these used 2.7 vCPU-hours."]}}